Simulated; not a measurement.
{"formula": "LaCmPo6", "space_group": "Amm2", "property": "band gap", "method": {"name": "HSE06, without phonons or spin–orbit coupling", "program": "dft", "known_error": "In our tests HSE06 left no gap in two magnets that are measured to have one of about 1 eV or more."}, "notes": ["The calculation keeps the crystal's symmetry, so it could miss a gap that needs orbitals or charges to order, or atoms to pair.", "The remaining notes are on the crystal's structure and ground state.", "Nearly all the compounds of Cm and Po from which the hull is built are copies of like elements' compounds, so a missing competing phase is likelier than usual."], "caution": "The crystal's structure or ground state is in some doubt; see the notes after the results.", "structure": {"cell": {"a": 4.552, "b": 4.541, "c": 26.837}, "sites": [["La", "2a", 0, 0, 0], ["Cm", "2b", 0.5, 0, 0.3391], ["Po", "2a", 0, 0, 0.2424], ["Po", "2a", 0, 0, 0.5994], ["Po", "2a", 0, 0, 0.8728], ["Po", "2b", 0.5, 0, 0.0995], ["Po", "2b", 0.5, 0, 0.4631], ["Po", "2b", 0.5, 0, 0.7426]], "relaxed_in": "r²SCAN+rVV10", "starting_structure": "a guess, made by putting other elements into another crystal's structure, with its cell estimated from like compounds, by learned potentials and a fit to DFT's volumes"}, "values": {"band_gap_eV": 0.0}, "ground_state": {"method": "r²SCAN+rVV10", "program": "dft", "energy_above_hull_meV_per_atom": 2, "band_gap_eV": 0.0, "band_gap_with_spin_orbit_eV": 0.0, "magnetic_order": "antiferromagnetic", "kind_of_order_is_decided_in_this_method": false}, "notes_on_the_results": {"notes": ["The remaining notes are on the crystal's structure and ground state.", "The magnetic order is undecided, since the lowest states are too close to rank with confidence.", "r²SCAN+rVV10 can choose the wrong magnetic order in a metal."]}, "run_times": {"this_property": ["HSE06 single point with band energies, 2 runs (16 atoms, 30 k-points, bands at 11 k-points, spin-polarised): 13 min to 5.8 h each on 32 vCPUs (AMD EPYC).", "PBEsol+U single point, 3 runs (16 atoms, 6 k-points, spin-polarised): 22 to 85 s each on 4 vCPUs, summing to 2.4 min.", "PBEsol+U search for the lowest filling of the orbitals (16 atoms, 6 k-points, spin-polarised, light settings): 26 s on 4 vCPUs (AMD EPYC).", "Together these used 194 vCPU-hours."]}}